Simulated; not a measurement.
{"formula": "MnGa4", "space_group": "Im-3m", "property": "relaxed structure and ground state", "method": {"name": "rVV10", "program": "VASP 6.6.1", "in_general": "The crystal is relaxed with density functional theory in VASP, a plane-wave PAW code, using rVV10, a nonlocal van der Waals functional, with spin. DFT starts from a learned potential's guess (PET-MAD or PET-OMat) where that lies near the starting structure, and from the starting structure too where the guess goes far. A few collinear magnetic orders are tried wherever a moment survives, and the relaxation keeps the starting symmetry unless such an order lowers it. All this is at 0 K, for perfectly ordered crystals, without zero-point energy, spin–orbit coupling or a Hubbard U. VASP gives the energies, forces and stresses, and our own optimiser moves the atoms and the cell, with the stress corrected for the finite cutoff.", "caveats": ["This functional's exchange is a GGA's, which makes a magnetic insulator's gap far too narrow, or closes it. In our test rev-vdW-DF2 gave NiCl₂ 1.0 eV, where HSE06 gave 4.2."]}, "notes": ["This functional's exchange is a GGA's, which makes a magnetic insulator's gap far too narrow, or closes it. In our test rev-vdW-DF2 gave NiCl₂ 1.0 eV, where HSE06 gave 4.2."], "structure": {"cell": {"a": 5.65}, "sites": [["Mn", "2a", 0, 0, 0], ["Ga", "8c", 0.25, 0.25, 0.25]], "relaxed_in": "rVV10", "starting_structure": "a calculated one from the Materials Project", "before_relaxation": {"space_group": "Im-3m", "cell": {"a": 5.544}, "sites": [["Mn", "2a", 0, 0, 0], ["Ga", "8c", 0.25, 0.25, 0.25]]}}, "values": {"volume_Å3_per_atom": 18.04, "density_g_per_cm3": 6.15, "formation_energy_eV_per_atom": -0.151, "band_gap_eV": 0.0, "magnetic_order": "antiferromagnetic", "net_spin_moment_μB_per_formula_unit": 0.0, "largest_atomic_spin_moment_μB": 1.15}, "notes_on_the_results": {"notes": ["Relaxed MnGa₄: space group Im-3m, 5 atoms in the primitive cell, 18.04 Å³ per atom, 6.15 g/cm³", "Neighbours: Mn has 8 Ga at 2.45 Å [cube]. Ga has 2 Mn at 2.45 Å (180° apart) and 6 Ga at 2.83 Å.", "Formation energy: −0.151 eV per atom, from antiferromagnetic γ-Mn (space group I4/mmm, not its usual form) and α-Ga (space group Cmce).", "Magnetism: antiferromagnetic, with no net moment. Spins are opposed in all of the Mn–Mn pairs at 4.89 Å and in none at 5.65 Å. The spins form alternating (100) layers, 2.8 Å apart. The moments within atomic spheres, whose radii are about 0.4 of each atom's shortest bond and so grow with it, are Mn ±1.15 μB.", "This is the lowest state found from eight collinear starts. On the structure relaxed from parallel spins, rougher runs with fewer k-points give the states these energies in meV per Mn, by the share of Mn–Mn pairs that are opposed: this order (all at 4.88 Å), −42; parallel (0.6 μB on Mn), 0; half at 4.88 Å (0.5 μB on Mn), +29; no moments, +41. With each relaxed and with the full k-points, this state lies 42 meV per Mn below parallel spins.", "Band gap (rVV10): none, so it is a metal. The density of states at the Fermi level, averaged over about 0.1 eV, is 0.31 per eV per atom."]}, "run_times": {"this_calculation": ["VASP, rVV10 single point, 12 runs: from 21 s (5 atoms, 4×4×4 k-mesh, spin-polarised, light settings) to 2.9 min (10 atoms, 128 k-points, spin-polarised, light settings) on 16 vCPUs, summing to 15 min.", "VASP, rVV10 single point (20 atoms, 4×4×4 k-mesh, spin-polarised, light settings): 89 s on 32 vCPUs (AMD EPYC).", "The learned potential PET-OMat, finite-difference Hessian to precondition DFT's relaxation, 4 runs: from 7 s (10 atoms) to 11 s (5 atoms) on 4 vCPUs (Intel Xeon), summing to 37 s.", "VASP, rVV10 relaxation, 4 runs (spin-polarised): from 87 s (5 atoms, 6×6×6 k-mesh, 3 steps) to 5.3 min (10 atoms, 256 k-points, 3 steps) on 16 vCPUs, summing to 13 min.", "VASP, rVV10 single point with band energies (10 atoms, 256 k-points, bands at 48 k-points, spin-polarised): 2.5 min on 16 vCPUs (Intel Xeon).", "Together these used 8.8 vCPU-hours."]}}